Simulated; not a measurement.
{"formula": "Cu3Nb2O8", "space_group": "P-1", "property": "thermal expansion", "method": {"name": "the quasi-harmonic approximation to first order (Grüneisen's relation), by finite displacements in r²SCAN", "program": "The DFT code for the forces and stresses, with our own scripts for the phonons and their sums", "known_error": "In our test of r²SCAN on 31 insulators without moments, mostly simple and all bonded in three dimensions, which left out unsettled results, the mean coefficient near 300 K was typically 9% from the measured one, and nine in ten were within 20%."}, "notes": ["Wavevectors q are in the reciprocal axes of the conventional cell.", "The remaining notes are on the crystal's structure and ground state.", "r²SCAN can choose the wrong magnetic order, or give one to a crystal that really has none."], "caution": "The crystal's structure or ground state is in some doubt; see the notes after the results.", "values": {"mean_linear_expansion_at_300_K_1e-6_per_K": null}, "structure": {"cell": {"a": 5.185, "b": 5.467, "c": 6.037, "alpha": 73.08, "beta": 82.57, "gamma": 66.14}, "sites": [["Cu", "1a", 0, 0, 0], ["Cu", "2i", 0.4613, 0.0685, 0.24], ["Nb", "2i", 0.2202, 0.542, 0.6538], ["O", "2i", 0.1711, 0.3112, 0.4008], ["O", "2i", 0.2384, 0.2021, 0.8987], ["O", "2i", 0.2655, 0.7448, 0.833], ["O", "2i", 0.3621, 0.7379, 0.3689]], "relaxed_in": "r²SCAN", "starting_structure": "a calculated one from the Materials Project"}, "ground_state": {"method": "r²SCAN", "program": "dft", "energy_above_hull_meV_per_atom": 28, "magnetic_order": "antiferromagnetic"}, "notes_on_the_results": {"notes": ["The expansion isn't settled, since its wavevectors have to be checked by a finer set, which would probably take longer than a run is given here. The numbers that follow may be far off, and aren't counted as results. The phonons are frozen waves at 2 special wavevectors, in supercells of up to 52 atoms, with the crystal pulled and pushed by up to 0.8%. The wavevectors were chosen from the lattice alone, since none of the learned potentials could guide the choice.", "At 300 K the mean linear coefficient is 7.0 × 10⁻⁶/K: 4.8 along a, 5.8 along b and 10.0 along c. The mean coefficient is 3.3 at 100 K, 5.8 at 200 K, 7.6 at 400 K, 7.9 at 500 K, 8.2 at 700 K, 8.4 at 1000 K and 8.4 at 1300 K, and averages 8.0 from 300 to 1000 K. The modes and the stiffness are kept as at 0 K, so above 300 K a real crystal's coefficient usually rises further than these do.", "At 300 K the coefficient is the mean Grüneisen parameter, 0.72, times the heat capacity, 2.76 J/(K cm³), over three times the bulk modulus, 94.8 GPa by Reuss's bound, all at the volume that zero-point motion gives at 0 K. The first two multiply to the thermal pressure coefficient, by which the pressure rises at fixed volume: 1.99 MPa/K. The full quasi-harmonic approximation, which lets the crystal soften as it swells and here, as a simplification, takes each frequency as a straight line in the strain, gives 7.3 × 10⁻⁶/K, and in insulators tends to overshoot.", "The lowest third of the modes, at 149 cm⁻¹ on average and with 49% of their kinetic energy on Cu, have a Grüneisen parameter of 0.88, and add 3.5 × 10⁻⁶/K to the mean coefficient. For the middle third (317 cm⁻¹, 70% on O) those are 0.73 and 2.5, and for the highest (592 cm⁻¹, 89% on O) 0.42 and 1.0. Each parameter may be off by 0.4 or more. Modes with a negative Grüneisen parameter cancel 2% of what the rest adds.", "In so low a symmetry the expansion's principal directions needn't be the cell's axes. The three principal coefficients are 3.4, 6.2 and 11.4 × 10⁻⁶/K at 300 K. The lowest lies at 25° to a, 68° to b and 73° to c, and the highest at 65° to a, 88° to b and 29° to c. At that rate α changes by 0.00°, β changes by −0.29° and γ changes by +0.07° for each 1000 K.", "Zero-point motion changes the static crystal's volume by +0.56%, and warming to 300 K by a further +0.38%, which makes 11.62 Å³ per atom. That takes the bulk modulus from the static crystal's 97.6 GPa to 92.0. The heat capacity at 300 K is 19.3 J/(K·mol of atoms) at constant volume, and 19.4 at constant pressure.", "The calculated modes' frequencies follow, in cm⁻¹ at the volume of 0 K, with each one's Grüneisen parameter under an even pressure in brackets. At q = (0, 1/2, 0), which stands for 50.0% of the zone: 71 (1.43), 79 (1.20), 103 (0.93), 124 (0.31), 126 (0.53), 137 (3.39), 151 (1.09), 171 (0.71), 174 (0.47), 181 (1.03), 189 (0.62), 201 (0.57), 203 (0.26), 245 (0.73), 247 (0.47), 260 (0.72), 265 (−0.05), 272 (0.72), 308 (0.50), 319 (1.15), 343 (1.11), 345 (0.82), 366 (0.34), 369 (1.47), 390 (1.06), 411 (0.89), 432 (0.00), 436 (0.80), 439 (0.47), 478 (0.34), 483 (0.32), 529 (0.62), 619 (0.67), 628 (0.49), 640 (0.03), 684 (0.39), 719 (0.44), 784 (0.42), 820 (0.31). At q = (1/2, 1/2, 0), which stands for 50.0% of the zone: 81 (−0.19), 96 (1.39), 105 (−0.72), 111 (1.63), 121 (1.32), 132 (1.41), 155 (0.16), 161 (0.71), 176 (1.19), 189 (1.07), 194 (0.72), 206 (0.97), 230 (0.66), 233 (0.73), 256 (0.05), 272 (0.03), 281 (0.45), 285 (0.34), 307 (1.32), 314 (1.36), 320 (0.46), 340 (0.91), 344 (0.66), 363 (1.30), 398 (1.33), 400 (0.46), 425 (0.06), 431 (0.87), 466 (0.03), 470 (0.51), 488 (0.54), 540 (0.90), 589 (0.42), 632 (0.26), 646 (0.52), 719 (0.34), 728 (0.40), 782 (0.32), 799 (0.44).", "In DFT the crystal has no imaginary mode at the wavevectors that were calculated for these numbers, at the volume that it has at rest. It is stable throughout the zone in the learned potential PET-OMat, on a structure that the potential relaxed and DFT didn't. Left out are defects, melting and other changes of phase, and any anharmonicity beyond the modes' shift with strain. The spins are held in their order of 0 K at every temperature, so the change of volume as that order is lost, as in Invar, is left out too, as is their heat capacity. Heat's excitation of an ion's low-lying d or f levels isn't calculated, so where such levels are unequally filled the axes can be far off.", "A separate calculation of its harmonic spectrum, by frozen waves, found no imaginary mode at its own wavevectors.", "The remaining notes are on the crystal's structure and ground state.", "Without a U, the gap in r²SCAN of a compound with moments on an open d shell can be several times too narrow."]}, "run_times": {"this_property": ["The learned potential PET-OMat, relaxation, and quasi-harmonic phonons in supercells (13-atom unit cell): 3.0 min on 4 vCPUs (Intel Xeon).", "r²SCAN single point, 598 runs (spin-polarised): from 11 s (26 atoms, 90 k-points) to 92 s (52 atoms, 45 k-points) on 16 vCPUs, summing to 6.8 h.", "Together these used 108 vCPU-hours."]}}